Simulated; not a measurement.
{"material": "amorphous CaTiO₃ on GaN", "family": "amorphous insulators on GaN and silicon carbide", "design": {"channel": "GaN", "host": "Ca", "guest": "Ti", "share": 0.5, "nitrogen": 0}, "what": "one periodic stack of amorphous CaTiO₃ and GaN(0001), with two interfaces", "formula": "Ca22Ga120Ti22H18N120O75", "method": "Quenched from the melt with the learned potential PET-MAD, and partly relaxed in r²SCAN with the channel's inner planes held. The barriers use this stack's line-up, HSE06 edges for the channel, and dielectric-dependent PBE0 edges for the vibrating glass. The channel is two mirrored halves, whose backs are capped with hydrogen and face each other across a gap.", "check_against_measurements": {"summary": "Barriers for holes were compared with 18 photoemission values from three groups, mostly of simple oxides on GaN. A change of insulator within one group's values was 0.63 eV off, against 1.03 eV for predicting no change, but among the metal oxides alone it was hardly better than predicting no change. Barriers for electrons failed the same check (1.6 eV off, no better than no change), and oxynitrides, the interface's own dipole and the other properties are unchecked.", "properties": {"barrier for holes": {"bar": "missed, with an error in a change of 0.63 eV, where 0.5 was allowed and predicting no change gives 1.03", "least_change_taken_as_resolved": "0.65 eV"}}, "failed": {"barrier for electrons": "an error in a change of 1.63 eV, against a bar of 0.50 and 1.60 for predicting no change"}}, "known_limit": "Against 12 measured cases on GaN and SiC, ten of this method's conduction edges were within about 0.8 eV, as often high as low. MgO's was about 3 eV too low, and that of an oxide of Al and Ti 1.5 eV too high. So a change in the barrier for electrons between insulators was no better than predicting none.", "caveats": ["By our own rule, a cell is partly crystallised if its cations' strongest Bragg peak is over half a perfect crystal's. Glassy ones have 0.15 to 0.4 of it, and some lie between.", "The hybrid's gaps of these glasses can miss those of real films by about 2 eV either way. Silica's is 9.9 eV against a measured 8.9 (Afanas'ev and Stesmans, 2000), and MgO's barriers on GaN are 2.3 eV for holes and 0.1 for electrons, against a measured 1.2 and 2.8 (Supardan and colleagues, 2019)."], "against_photoemission": "This very pair wasn't compared. In the check's TiO₂ on GaN, the insulator's conduction edge over the channel's valence edge is 0.53 eV above one group's measured value, and the barrier for holes is 0.34 eV above one group's measured value. This design may miss by another amount.", "quench_ps": 14.1, "partly_crystallised": false, "strongest_bragg_peak_of_the_cations": 0.234, "barriers_ev": {"electrons": 1.475, "holes": 1.104}, "r2scan_gap_at_one_k_point_ev": 2.427, "largest_force_left_ev_angstrom": 0.151, "structure_from_learned_potential": {"lattice_angstrom": [[9.567, 5.524, 0.0], [-9.567, 5.524, 0.0], [0.0, 0.0, 47.288]], "sites_fractional": [["Ga", 0.0011, 0.4978, 0.5937], ["Ga", 0.1626, 0.8321, 0.5925], ["Ga", 0.9972, 0.9986, 0.5926], ["Ga", 0.162, 0.3327, 0.5932], ["Ga", 0.3303, 0.6672, 0.5936], ["Ga", 0.3304, 0.1683, 0.5933], ["Ga", 0.4969, 0.4983, 0.5928], ["Ga", 0.6663, 0.8342, 0.5916], ["Ga", 0.4946, 0.9961, 0.5946], ["Ga", 0.661, 0.3345, 0.5914], ["Ga", 0.832, 0.6631, 0.5929], ["Ga", 0.8288, 0.1657, 0.5956], ["N", 0.1651, 0.6672, 0.5794], ["N", 0.3304, 0.0005, 0.5803], ["N", 0.1623, 0.1658, 0.5797], ["N", 0.3302, 0.5006, 0.5801], ["N", 0.4984, 0.8328, 0.5799], ["N", 0.4941, 0.3326, 0.5784], ["N", 0.6652, 0.6647, 0.5796], ["N", 0.8319, 0.0018, 0.5796], ["N", 0.6608, 0.1643, 0.5808], ["N", 0.8339, 0.4985, 0.5799], ["N", 0.997, 0.8314, 0.5795], ["N", 0.9951, 0.3295, 0.5798], ["Ga", 0.1665, 0.6665, 0.5384], ["Ga", 0.3335, 0.0004, 0.5388], ["Ga", 0.1662, 0.1668, 0.5385], ["Ga", 0.3329, 0.5001, 0.5386], ["Ga", 0.4995, 0.8334, 0.5385], ["Ga", 0.4989, 0.3331, 0.5378], ["Ga", 0.6665, 0.6661, 0.5383], ["Ga", 0.8336, 0.0011, 0.5385], ["Ga", 0.6662, 0.1658, 0.5391], ["Ga", 0.8341, 0.5, 0.5384], ["Ga", 0.9997, 0.8331, 0.5382], ["Ga", 0.999, 0.3324, 0.5387], ["N", 0.0, 0.5, 0.5249], ["N", 0.1667, 0.8333, 0.5249], ["N", 0.0, 0.0, 0.5249], ["N", 0.1667, 0.3333, 0.5249], ["N", 0.3333, 0.6667, 0.5249], ["N", 0.3333, 0.1667, 0.5249], ["N", 0.5, 0.5, 0.5249], ["N", 0.6667, 0.8333, 0.5249], ["N", 0.5, 0.0, 0.5249], ["N", 0.6667, 0.3333, 0.5249], ["N", 0.8333, 0.6667, 0.5249], ["N", 0.8333, 0.1667, 0.5249], ["Ga", 0.0, 0.5, 0.4835], ["Ga", 0.1667, 0.8333, 0.4835], ["Ga", 0.0, 0.0, 0.4835], ["Ga", 0.1667, 0.3333, 0.4835], ["Ga", 0.3333, 0.6667, 0.4835], ["Ga", 0.3333, 0.1667, 0.4835], ["Ga", 0.5, 0.5, 0.4835], ["Ga", 0.6667, 0.8333, 0.4835], ["Ga", 0.5, 0.0, 0.4835], ["Ga", 0.6667, 0.3333, 0.4835], ["Ga", 0.8333, 0.6667, 0.4835], ["Ga", 0.8333, 0.1667, 0.4835], ["N", 0.1667, 0.6667, 0.47], ["N", 0.3333, 1.0, 0.47], ["N", 0.1667, 0.1667, 0.47], ["N", 0.3333, 0.5, 0.47], ["N", 0.5, 0.8333, 0.47], ["N", 0.5, 0.3333, 0.47], ["N", 0.6667, 0.6667, 0.47], ["N", 0.8333, 1.0, 0.47], ["N", 0.6667, 0.1667, 0.47], ["N", 0.8333, 0.5, 0.47], ["N", 0.0, 0.8333, 0.47], ["N", 1.0, 0.3333, 0.47], ["Ga", 0.1667, 0.6667, 0.4286], ["Ga", 0.3333, 1.0, 0.4286], ["Ga", 0.1667, 0.1667, 0.4286], ["Ga", 0.3333, 0.5, 0.4286], ["Ga", 0.5, 0.8333, 0.4286], ["Ga", 0.5, 0.3333, 0.4286], ["Ga", 0.6667, 0.6667, 0.4286], ["Ga", 0.8333, 1.0, 0.4286], ["Ga", 0.6667, 0.1667, 0.4286], ["Ga", 0.8333, 0.5, 0.4286], ["Ga", 0.0, 0.8333, 0.4286], ["Ga", 1.0, 0.3333, 0.4286], ["N", 0.0, 0.5, 0.415], ["N", 0.1667, 0.8333, 0.415], ["N", 0.0, 0.0, 0.415], ["N", 0.1667, 0.3333, 0.415], ["N", 0.3333, 0.6667, 0.415], ["N", 0.3333, 0.1667, 0.415], ["N", 0.5, 0.5, 0.415], ["N", 0.6667, 0.8333, 0.415], ["N", 0.5, 0.0, 0.415], ["N", 0.6667, 0.3333, 0.415], ["N", 0.8333, 0.6667, 0.415], ["N", 0.8333, 0.1667, 0.415], ["Ga", 0.0, 0.5, 0.3736], ["Ga", 0.1667, 0.8333, 0.3736], ["Ga", 0.0, 0.0, 0.3736], ["Ga", 0.1667, 0.3333, 0.3736], ["Ga", 0.3333, 0.6667, 0.3736], ["Ga", 0.3333, 0.1667, 0.3736], ["Ga", 0.5, 0.5, 0.3736], ["Ga", 0.6667, 0.8333, 0.3736], ["Ga", 0.5, 0.0, 0.3736], ["Ga", 0.6667, 0.3333, 0.3736], ["Ga", 0.8333, 0.6667, 0.3736], ["Ga", 0.8333, 0.1667, 0.3736], ["N", 0.1667, 0.6667, 0.3601], ["N", 0.3333, 1.0, 0.3601], ["N", 0.1667, 0.1667, 0.3601], ["N", 0.3333, 0.5, 0.3601], ["N", 0.5, 0.8333, 0.3601], ["N", 0.5, 0.3333, 0.3601], ["N", 0.6667, 0.6667, 0.3601], ["N", 0.8333, 1.0, 0.3601], ["N", 0.6667, 0.1667, 0.3601], ["N", 0.8333, 0.5, 0.3601], ["N", 0.0, 0.8333, 0.3601], ["N", 1.0, 0.3333, 0.3601], ["H", 0.3333, 1.0, 0.3385], ["H", 0.1667, 0.1667, 0.3385], ["H", 0.3333, 0.5, 0.3385], ["H", 0.5, 0.8333, 0.3385], ["H", 0.6667, 0.6667, 0.3385], ["H", 0.6667, 0.1667, 0.3385], ["H", 0.8333, 0.5, 0.3385], ["H", 0.0, 0.8333, 0.3385], ["H", 1.0, 0.3333, 0.3385], ["Ga", 0.0046, 0.503, 0.0008], ["Ga", 0.1743, 0.8371, 0.9953], ["Ga", 0.0031, 0.0027, 0.0088], ["Ga", 0.1672, 0.3344, 0.9978], ["Ga", 0.3383, 0.668, 0.9996], ["Ga", 0.3352, 0.1708, 0.9994], ["Ga", 0.5002, 0.5021, 0.0], ["Ga", 0.6681, 0.835, 0.9997], ["Ga", 0.5016, 0.9986, 0.9989], ["Ga", 0.6686, 0.3332, 0.0001], ["Ga", 0.8326, 0.665, 0.9979], ["Ga", 0.8339, 0.1701, 0.0038], ["N", 0.1714, 0.672, 0.0123], ["N", 0.3353, 0.0023, 0.012], ["N", 0.169, 0.1699, 0.0145], ["N", 0.3326, 0.4995, 0.0135], ["N", 0.5034, 0.8356, 0.0142], ["N", 0.5031, 0.3358, 0.0135], ["N", 0.6682, 0.669, 0.013], ["N", 0.8345, 0.0007, 0.0146], ["N", 0.6629, 0.165, 0.0145], ["N", 0.8361, 0.5021, 0.0136], ["N", 0.0037, 0.8338, 0.0123], ["N", 0.0047, 0.3361, 0.0143], ["Ga", 0.168, 0.6681, 0.054], ["Ga", 0.3334, 0.9998, 0.0537], ["Ga", 0.1696, 0.1699, 0.0558], ["Ga", 0.3333, 0.5002, 0.0545], ["Ga", 0.5002, 0.8338, 0.0548], ["Ga", 0.5008, 0.3339, 0.0546], ["Ga", 0.6668, 0.6668, 0.0543], ["Ga", 0.8313, 0.9994, 0.0563], ["Ga", 0.6645, 0.1662, 0.0553], ["Ga", 0.8335, 0.5, 0.0546], ["Ga", 0.0008, 0.8304, 0.0548], ["Ga", 0.0021, 0.3347, 0.0551], ["N", 0.0, 0.5, 0.0685], ["N", 0.1667, 0.8333, 0.0685], ["N", 0.0, 0.0, 0.0685], ["N", 0.1667, 0.3333, 0.0685], ["N", 0.3333, 0.6667, 0.0685], ["N", 0.3333, 0.1667, 0.0685], ["N", 0.5, 0.5, 0.0685], ["N", 0.6667, 0.8333, 0.0685], ["N", 0.5, 0.0, 0.0685], ["N", 0.6667, 0.3333, 0.0685], ["N", 0.8333, 0.6667, 0.0685], ["N", 0.8333, 0.1667, 0.0685], ["Ga", 0.0, 0.5, 0.1098], ["Ga", 0.1667, 0.8333, 0.1098], ["Ga", 0.0, 0.0, 0.1098], ["Ga", 0.1667, 0.3333, 0.1098], ["Ga", 0.3333, 0.6667, 0.1098], ["Ga", 0.3333, 0.1667, 0.1098], ["Ga", 0.5, 0.5, 0.1098], ["Ga", 0.6667, 0.8333, 0.1098], ["Ga", 0.5, 0.0, 0.1098], ["Ga", 0.6667, 0.3333, 0.1098], ["Ga", 0.8333, 0.6667, 0.1098], ["Ga", 0.8333, 0.1667, 0.1098], ["N", 0.1667, 0.6667, 0.1234], ["N", 0.3333, 1.0, 0.1234], ["N", 0.1667, 0.1667, 0.1234], ["N", 0.3333, 0.5, 0.1234], ["N", 0.5, 0.8333, 0.1234], ["N", 0.5, 0.3333, 0.1234], ["N", 0.6667, 0.6667, 0.1234], ["N", 0.8333, 1.0, 0.1234], ["N", 0.6667, 0.1667, 0.1234], ["N", 0.8333, 0.5, 0.1234], ["N", 0.0, 0.8333, 0.1234], ["N", 1.0, 0.3333, 0.1234], ["Ga", 0.1667, 0.6667, 0.1648], ["Ga", 0.3333, 1.0, 0.1648], ["Ga", 0.1667, 0.1667, 0.1648], ["Ga", 0.3333, 0.5, 0.1648], ["Ga", 0.5, 0.8333, 0.1648], ["Ga", 0.5, 0.3333, 0.1648], ["Ga", 0.6667, 0.6667, 0.1648], ["Ga", 0.8333, 1.0, 0.1648], ["Ga", 0.6667, 0.1667, 0.1648], ["Ga", 0.8333, 0.5, 0.1648], ["Ga", 0.0, 0.8333, 0.1648], ["Ga", 1.0, 0.3333, 0.1648], ["N", 0.0, 0.5, 0.1783], ["N", 0.1667, 0.8333, 0.1783], ["N", 0.0, 0.0, 0.1783], ["N", 0.1667, 0.3333, 0.1783], ["N", 0.3333, 0.6667, 0.1783], ["N", 0.3333, 0.1667, 0.1783], ["N", 0.5, 0.5, 0.1783], ["N", 0.6667, 0.8333, 0.1783], ["N", 0.5, 0.0, 0.1783], ["N", 0.6667, 0.3333, 0.1783], ["N", 0.8333, 0.6667, 0.1783], ["N", 0.8333, 0.1667, 0.1783], ["Ga", 0.0, 0.5, 0.2197], ["Ga", 0.1667, 0.8333, 0.2197], ["Ga", 0.0, 0.0, 0.2197], ["Ga", 0.1667, 0.3333, 0.2197], ["Ga", 0.3333, 0.6667, 0.2197], ["Ga", 0.3333, 0.1667, 0.2197], ["Ga", 0.5, 0.5, 0.2197], ["Ga", 0.6667, 0.8333, 0.2197], ["Ga", 0.5, 0.0, 0.2197], ["Ga", 0.6667, 0.3333, 0.2197], ["Ga", 0.8333, 0.6667, 0.2197], ["Ga", 0.8333, 0.1667, 0.2197], ["N", 0.1667, 0.6667, 0.2332], ["N", 0.3333, 1.0, 0.2332], ["N", 0.1667, 0.1667, 0.2332], ["N", 0.3333, 0.5, 0.2332], ["N", 0.5, 0.8333, 0.2332], ["N", 0.5, 0.3333, 0.2332], ["N", 0.6667, 0.6667, 0.2332], ["N", 0.8333, 1.0, 0.2332], ["N", 0.6667, 0.1667, 0.2332], ["N", 0.8333, 0.5, 0.2332], ["N", 0.0, 0.8333, 0.2332], ["N", 1.0, 0.3333, 0.2332], ["H", 0.3333, 1.0, 0.2548], ["H", 0.1667, 0.1667, 0.2548], ["H", 0.3333, 0.5, 0.2548], ["H", 0.5, 0.8333, 0.2548], ["H", 0.6667, 0.6667, 0.2548], ["H", 0.6667, 0.1667, 0.2548], ["H", 0.8333, 0.5, 0.2548], ["H", 0.0, 0.8333, 0.2548], ["H", 1.0, 0.3333, 0.2548], ["O", 0.1843, 0.6599, 0.6769], ["Ti", 0.7306, 0.2422, 0.7648], ["O", 0.5777, 0.1494, 0.7396], ["Ca", 0.9406, 0.1906, 0.8193], ["O", 0.8478, 0.3281, 0.8015], ["O", 0.8241, 0.1788, 0.9658], ["Ti", 0.8199, 0.822, 0.6485], ["Ca", 0.0733, 0.6513, 0.9239], ["O", 0.8135, 0.1601, 0.634], ["Ca", 0.954, 0.5994, 0.6644], ["Ti", 0.9134, 0.9059, 0.7722], ["O", 0.6794, 0.8717, 0.961], ["Ca", 0.3839, 0.0652, 0.9321], ["Ca", 0.6007, 0.6343, 0.766], ["O", 0.1848, 0.3227, 0.9601], ["O", 0.8189, 0.4087, 0.7467], ["O", 0.4554, 0.3274, 0.914], ["Ca", 0.6762, 0.5015, 0.9331], ["Ti", 0.5976, 0.4661, 0.8277], ["Ti", 0.805, 0.0576, 0.9357], ["O", 0.6758, 0.5823, 0.7268], ["O", 0.8575, 0.9749, 0.7992], ["O", 0.8477, 0.7414, 0.7907], ["Ca", 0.3882, 0.0604, 0.7675], ["O", 0.3584, 0.8447, 0.7529], ["Ca", 0.3399, 0.4036, 0.716], ["O", 0.4929, 0.9754, 0.9593], ["O", 0.6236, 0.3296, 0.8507], ["O", 0.5385, 0.5808, 0.8104], ["Ti", 0.854, 0.3507, 0.9445], ["O", 0.3121, 0.1824, 0.6319], ["Ti", 0.2707, 0.4013, 0.8279], ["O", 0.1324, 0.5858, 0.7518], ["Ca", 0.1844, 0.7645, 0.7191], ["O", 0.0859, 0.6665, 0.82], ["O", 0.4702, 0.9755, 0.6341], ["O", 0.1649, 0.3389, 0.6328], ["O", 0.8207, 0.1567, 0.7543], ["O", 0.8677, 0.9144, 0.6822], ["O", 0.831, 0.6632, 0.6327], ["O", 0.8366, 0.675, 0.9599], ["O", 0.3082, 0.9307, 0.6826], ["O", 0.0081, 0.4898, 0.9616], ["O", 0.692, 0.3352, 0.9613], ["Ti", 0.196, 0.2085, 0.7643], ["Ti", 0.0722, 0.9229, 0.8754], ["Ca", 0.5583, 0.9405, 0.8707], ["O", 0.1239, 0.3164, 0.851], ["Ti", 0.3507, 0.3543, 0.9413], ["O", 0.8727, 0.2335, 0.9155], ["Ti", 0.3112, 0.5824, 0.8881], ["O", 0.982, 0.9749, 0.6319], ["Ca", 0.6091, 0.9444, 0.7506], ["O", 0.1073, 0.0099, 0.7654], ["O", 0.6579, 0.9618, 0.9133], ["O", 0.4788, 0.3658, 0.6798], ["O", 0.3784, 0.6889, 0.9618], ["O", 0.7413, 0.4217, 0.6791], ["O", 0.2911, 0.5653, 0.8023], ["O", 0.1621, 0.833, 0.6326], ["Ca", 0.3947, 0.2012, 0.872], ["Ti", 0.8027, 0.7407, 0.7095], ["O", 0.2752, 0.4336, 0.9097], ["O", 0.6673, 0.4212, 0.7985], ["Ti", 0.3111, 0.6592, 0.7659], ["O", 0.3123, 0.4875, 0.6744], ["O", 0.195, 0.2058, 0.6794], ["O", 0.4261, 0.7456, 0.906], ["O", 0.206, 0.9077, 0.8558], ["Ca", 0.9738, 0.1577, 0.6624], ["O", 0.5223, 0.7856, 0.7849], ["Ti", 0.201, 0.741, 0.8472], ["O", 0.4968, 0.4919, 0.9609], ["Ti", 0.5106, 0.8337, 0.9418], ["O", 0.3855, 0.8065, 0.8373], ["O", 0.3935, 0.3372, 0.8349], ["O", 0.6793, 0.8305, 0.6312], ["Ti", 0.1533, 0.4913, 0.6589], ["O", 0.7459, 0.628, 0.8444], ["O", 0.6451, 0.8226, 0.8402], ["Ca", 0.0758, 0.2317, 0.8984], ["O", 0.3731, 0.2656, 0.7521], ["O", 0.7414, 0.1585, 0.8471], ["O", 0.1665, 0.6206, 0.8801], ["O", 0.6398, 0.3476, 0.6296], ["O", 0.1346, 0.2741, 0.7376], ["Ti", 0.6867, 0.2497, 0.8229], ["O", 0.0069, 0.7902, 0.9017], ["Ca", 0.7178, 0.2628, 0.8869], ["Ti", 0.3136, 0.3243, 0.6539], ["O", 0.4916, 0.4911, 0.632], ["O", 0.3306, 0.1899, 0.9613], ["O", 0.0292, 0.5016, 0.6318], ["O", 0.5799, 0.1297, 0.7953], ["O", 0.4976, 0.0901, 0.8914], ["Ca", 0.4974, 0.6703, 0.6577], ["O", 0.3299, 0.6815, 0.6329], ["O", 0.9361, 0.9204, 0.8514], ["O", 0.166, 0.2754, 0.7976], ["O", 0.691, 0.6602, 0.6743], ["O", 0.9483, 0.0388, 0.9276], ["Ca", 0.6186, 0.3605, 0.7212], ["O", 0.1729, 0.8489, 0.9566], ["O", 0.8431, 0.4547, 0.9157], ["O", 0.0218, 0.3711, 0.6825], ["O", 0.7885, 0.8498, 0.7412], ["O", 0.3784, 0.567, 0.8539], ["O", 0.9636, 0.7394, 0.7043], ["Ca", 0.1641, 0.004, 0.6633], ["Ti", 0.6336, 0.4671, 0.6573], ["Ca", 0.0008, 0.3707, 0.7317], ["O", 0.3968, 0.5987, 0.7422], ["Ca", 0.9943, 0.8792, 0.9428], ["O", 0.1749, 0.088, 0.8927], ["Ti", 0.4717, 0.7095, 0.82], ["Ca", 0.65, 0.1832, 0.6544], ["Ti", 0.3032, 0.8316, 0.6521], ["Ti", 0.7914, 0.7983, 0.8299], ["Ca", 0.9169, 0.5588, 0.7876]]}, "structure_after_r2scan": {"lattice_angstrom": [[9.567, 5.524, 0.0], [-9.567, 5.524, 0.0], [0.0, 0.0, 47.288]], "sites_fractional": [["Ga", 0.0018, 0.4946, 0.5938], ["Ga", 0.1626, 0.8291, 0.5926], ["Ga", 0.9967, 0.9955, 0.5929], ["Ga", 0.1628, 0.33, 0.5936], ["Ga", 0.3303, 0.6642, 0.5934], ["Ga", 0.3302, 0.1653, 0.5939], ["Ga", 0.4968, 0.4947, 0.593], ["Ga", 0.6658, 0.8312, 0.5914], ["Ga", 0.4939, 0.9928, 0.5945], ["Ga", 0.6608, 0.3313, 0.5913], ["Ga", 0.8317, 0.6604, 0.5928], ["Ga", 0.8286, 0.1628, 0.5953], ["N", 0.1651, 0.6646, 0.5794], ["N", 0.3299, 0.9977, 0.5804], ["N", 0.1623, 0.1631, 0.58], ["N", 0.3304, 0.4976, 0.5802], ["N", 0.4982, 0.8302, 0.5798], ["N", 0.4936, 0.3294, 0.5785], ["N", 0.665, 0.6619, 0.5795], ["N", 0.832, 0.9987, 0.5796], ["N", 0.6605, 0.1614, 0.5806], ["N", 0.8344, 0.4959, 0.5799], ["N", 0.9971, 0.829, 0.5796], ["N", 0.996, 0.3269, 0.5799], ["Ga", 0.1665, 0.6663, 0.5384], ["Ga", 0.3334, 0.0003, 0.5389], ["Ga", 0.1663, 0.1665, 0.5387], ["Ga", 0.3329, 0.4997, 0.5387], ["Ga", 0.4995, 0.8332, 0.5385], ["Ga", 0.4986, 0.3328, 0.5379], ["Ga", 0.6664, 0.6657, 0.5383], ["Ga", 0.8337, 0.0008, 0.5385], ["Ga", 0.666, 0.1653, 0.539], ["Ga", 0.8342, 0.4998, 0.5385], ["Ga", 0.9998, 0.833, 0.5383], ["Ga", 0.9993, 0.3322, 0.5388], ["N", 0.0, 0.5, 0.5249], ["N", 0.1667, 0.8333, 0.5249], ["N", 0.0, 0.0, 0.5249], ["N", 0.1667, 0.3333, 0.5249], ["N", 0.3333, 0.6667, 0.5249], ["N", 0.3333, 0.1667, 0.5249], ["N", 0.5, 0.5, 0.5249], ["N", 0.6667, 0.8333, 0.5249], ["N", 0.5, 0.0, 0.5249], ["N", 0.6667, 0.3333, 0.5249], ["N", 0.8333, 0.6667, 0.5249], ["N", 0.8333, 0.1667, 0.5249], ["Ga", 0.0, 0.5, 0.4835], ["Ga", 0.1667, 0.8333, 0.4835], ["Ga", 0.0, 0.0, 0.4835], ["Ga", 0.1667, 0.3333, 0.4835], ["Ga", 0.3333, 0.6667, 0.4835], ["Ga", 0.3333, 0.1667, 0.4835], ["Ga", 0.5, 0.5, 0.4835], ["Ga", 0.6667, 0.8333, 0.4835], ["Ga", 0.5, 0.0, 0.4835], ["Ga", 0.6667, 0.3333, 0.4835], ["Ga", 0.8333, 0.6667, 0.4835], ["Ga", 0.8333, 0.1667, 0.4835], ["N", 0.1667, 0.6667, 0.47], ["N", 0.3333, 1.0, 0.47], ["N", 0.1667, 0.1667, 0.47], ["N", 0.3333, 0.5, 0.47], ["N", 0.5, 0.8333, 0.47], ["N", 0.5, 0.3333, 0.47], ["N", 0.6667, 0.6667, 0.47], ["N", 0.8333, 1.0, 0.47], ["N", 0.6667, 0.1667, 0.47], ["N", 0.8333, 0.5, 0.47], ["N", 0.0, 0.8333, 0.47], ["N", 1.0, 0.3333, 0.47], ["Ga", 0.1667, 0.6667, 0.4286], ["Ga", 0.3333, 1.0, 0.4286], ["Ga", 0.1667, 0.1667, 0.4286], ["Ga", 0.3333, 0.5, 0.4286], ["Ga", 0.5, 0.8333, 0.4286], ["Ga", 0.5, 0.3333, 0.4286], ["Ga", 0.6667, 0.6667, 0.4286], ["Ga", 0.8333, 1.0, 0.4286], ["Ga", 0.6667, 0.1667, 0.4286], ["Ga", 0.8333, 0.5, 0.4286], ["Ga", 0.0, 0.8333, 0.4286], ["Ga", 1.0, 0.3333, 0.4286], ["N", 0.0, 0.5, 0.415], ["N", 0.1667, 0.8333, 0.415], ["N", 0.0, 0.0, 0.415], ["N", 0.1667, 0.3333, 0.415], ["N", 0.3333, 0.6667, 0.415], ["N", 0.3333, 0.1667, 0.415], ["N", 0.5, 0.5, 0.415], ["N", 0.6667, 0.8333, 0.415], ["N", 0.5, 0.0, 0.415], ["N", 0.6667, 0.3333, 0.415], ["N", 0.8333, 0.6667, 0.415], ["N", 0.8333, 0.1667, 0.415], ["Ga", 0.0, 0.5, 0.3736], ["Ga", 0.1667, 0.8333, 0.3736], ["Ga", 0.0, 0.0, 0.3736], ["Ga", 0.1667, 0.3333, 0.3736], ["Ga", 0.3333, 0.6667, 0.3736], ["Ga", 0.3333, 0.1667, 0.3736], ["Ga", 0.5, 0.5, 0.3736], ["Ga", 0.6667, 0.8333, 0.3736], ["Ga", 0.5, 0.0, 0.3736], ["Ga", 0.6667, 0.3333, 0.3736], ["Ga", 0.8333, 0.6667, 0.3736], ["Ga", 0.8333, 0.1667, 0.3736], ["N", 0.1667, 0.6667, 0.3601], ["N", 0.3333, 1.0, 0.3601], ["N", 0.1667, 0.1667, 0.3601], ["N", 0.3333, 0.5, 0.3601], ["N", 0.5, 0.8333, 0.3601], ["N", 0.5, 0.3333, 0.3601], ["N", 0.6667, 0.6667, 0.3601], ["N", 0.8333, 1.0, 0.3601], ["N", 0.6667, 0.1667, 0.3601], ["N", 0.8333, 0.5, 0.3601], ["N", 0.0, 0.8333, 0.3601], ["N", 1.0, 0.3333, 0.3601], ["H", 0.3333, 1.0, 0.3385], ["H", 0.1667, 0.1667, 0.3385], ["H", 0.3333, 0.5, 0.3385], ["H", 0.5, 0.8333, 0.3385], ["H", 0.6667, 0.6667, 0.3385], ["H", 0.6667, 0.1667, 0.3385], ["H", 0.8333, 0.5, 0.3385], ["H", 0.0, 0.8333, 0.3385], ["H", 1.0, 0.3333, 0.3385], ["Ga", 0.0055, 0.505, 0.0007], ["Ga", 0.1742, 0.8388, 0.9954], ["Ga", 0.0043, 0.0046, 0.0091], ["Ga", 0.1686, 0.3371, 0.9982], ["Ga", 0.3392, 0.6702, 0.9995], ["Ga", 0.336, 0.1726, 0.9991], ["Ga", 0.5008, 0.5036, 0.0002], ["Ga", 0.6686, 0.8374, 0.9994], ["Ga", 0.5011, 0.0006, 0.9987], ["Ga", 0.67, 0.3347, 0.0001], ["Ga", 0.833, 0.6663, 0.9982], ["Ga", 0.8349, 0.1718, 0.0034], ["N", 0.1723, 0.6737, 0.0123], ["N", 0.3356, 0.0044, 0.0121], ["N", 0.1705, 0.1722, 0.0144], ["N", 0.3342, 0.5022, 0.0137], ["N", 0.5045, 0.8382, 0.0141], ["N", 0.5041, 0.3373, 0.0134], ["N", 0.6687, 0.6712, 0.0129], ["N", 0.8352, 0.0026, 0.0144], ["N", 0.6642, 0.1663, 0.0142], ["N", 0.8369, 0.5033, 0.0137], ["N", 0.004, 0.8352, 0.0125], ["N", 0.0052, 0.3379, 0.0143], ["Ga", 0.1681, 0.6682, 0.054], ["Ga", 0.3336, 0.0002, 0.0537], ["Ga", 0.1701, 0.1705, 0.0558], ["Ga", 0.3335, 0.5007, 0.0545], ["Ga", 0.5002, 0.8342, 0.0547], ["Ga", 0.5009, 0.3341, 0.0545], ["Ga", 0.6668, 0.6671, 0.0542], ["Ga", 0.831, 0.9996, 0.0561], ["Ga", 0.6645, 0.1662, 0.055], ["Ga", 0.8336, 0.5001, 0.0546], ["Ga", 0.0008, 0.8304, 0.0548], ["Ga", 0.0021, 0.335, 0.055], ["N", 0.0, 0.5, 0.0685], ["N", 0.1667, 0.8333, 0.0685], ["N", 0.0, 0.0, 0.0685], ["N", 0.1667, 0.3333, 0.0685], ["N", 0.3333, 0.6667, 0.0685], ["N", 0.3333, 0.1667, 0.0685], ["N", 0.5, 0.5, 0.0685], ["N", 0.6667, 0.8333, 0.0685], ["N", 0.5, 0.0, 0.0685], ["N", 0.6667, 0.3333, 0.0685], ["N", 0.8333, 0.6667, 0.0685], ["N", 0.8333, 0.1667, 0.0685], ["Ga", 0.0, 0.5, 0.1098], ["Ga", 0.1667, 0.8333, 0.1098], ["Ga", 0.0, 0.0, 0.1098], ["Ga", 0.1667, 0.3333, 0.1098], ["Ga", 0.3333, 0.6667, 0.1098], ["Ga", 0.3333, 0.1667, 0.1098], ["Ga", 0.5, 0.5, 0.1098], ["Ga", 0.6667, 0.8333, 0.1098], ["Ga", 0.5, 0.0, 0.1098], ["Ga", 0.6667, 0.3333, 0.1098], ["Ga", 0.8333, 0.6667, 0.1098], ["Ga", 0.8333, 0.1667, 0.1098], ["N", 0.1667, 0.6667, 0.1234], ["N", 0.3333, 1.0, 0.1234], ["N", 0.1667, 0.1667, 0.1234], ["N", 0.3333, 0.5, 0.1234], ["N", 0.5, 0.8333, 0.1234], ["N", 0.5, 0.3333, 0.1234], ["N", 0.6667, 0.6667, 0.1234], ["N", 0.8333, 1.0, 0.1234], ["N", 0.6667, 0.1667, 0.1234], ["N", 0.8333, 0.5, 0.1234], ["N", 0.0, 0.8333, 0.1234], ["N", 1.0, 0.3333, 0.1234], ["Ga", 0.1667, 0.6667, 0.1648], ["Ga", 0.3333, 1.0, 0.1648], ["Ga", 0.1667, 0.1667, 0.1648], ["Ga", 0.3333, 0.5, 0.1648], ["Ga", 0.5, 0.8333, 0.1648], ["Ga", 0.5, 0.3333, 0.1648], ["Ga", 0.6667, 0.6667, 0.1648], ["Ga", 0.8333, 1.0, 0.1648], ["Ga", 0.6667, 0.1667, 0.1648], ["Ga", 0.8333, 0.5, 0.1648], ["Ga", 0.0, 0.8333, 0.1648], ["Ga", 1.0, 0.3333, 0.1648], ["N", 0.0, 0.5, 0.1783], ["N", 0.1667, 0.8333, 0.1783], ["N", 0.0, 0.0, 0.1783], ["N", 0.1667, 0.3333, 0.1783], ["N", 0.3333, 0.6667, 0.1783], ["N", 0.3333, 0.1667, 0.1783], ["N", 0.5, 0.5, 0.1783], ["N", 0.6667, 0.8333, 0.1783], ["N", 0.5, 0.0, 0.1783], ["N", 0.6667, 0.3333, 0.1783], ["N", 0.8333, 0.6667, 0.1783], ["N", 0.8333, 0.1667, 0.1783], ["Ga", 0.0, 0.5, 0.2197], ["Ga", 0.1667, 0.8333, 0.2197], ["Ga", 0.0, 0.0, 0.2197], ["Ga", 0.1667, 0.3333, 0.2197], ["Ga", 0.3333, 0.6667, 0.2197], ["Ga", 0.3333, 0.1667, 0.2197], ["Ga", 0.5, 0.5, 0.2197], ["Ga", 0.6667, 0.8333, 0.2197], ["Ga", 0.5, 0.0, 0.2197], ["Ga", 0.6667, 0.3333, 0.2197], ["Ga", 0.8333, 0.6667, 0.2197], ["Ga", 0.8333, 0.1667, 0.2197], ["N", 0.1667, 0.6667, 0.2332], ["N", 0.3333, 1.0, 0.2332], ["N", 0.1667, 0.1667, 0.2332], ["N", 0.3333, 0.5, 0.2332], ["N", 0.5, 0.8333, 0.2332], ["N", 0.5, 0.3333, 0.2332], ["N", 0.6667, 0.6667, 0.2332], ["N", 0.8333, 1.0, 0.2332], ["N", 0.6667, 0.1667, 0.2332], ["N", 0.8333, 0.5, 0.2332], ["N", 0.0, 0.8333, 0.2332], ["N", 1.0, 0.3333, 0.2332], ["H", 0.3333, 1.0, 0.2548], ["H", 0.1667, 0.1667, 0.2548], ["H", 0.3333, 0.5, 0.2548], ["H", 0.5, 0.8333, 0.2548], ["H", 0.6667, 0.6667, 0.2548], ["H", 0.6667, 0.1667, 0.2548], ["H", 0.8333, 0.5, 0.2548], ["H", 0.0, 0.8333, 0.2548], ["H", 1.0, 0.3333, 0.2548], ["O", 0.1858, 0.6505, 0.677], ["Ti", 0.7532, 0.2198, 0.7652], ["O", 0.6075, 0.1282, 0.7385], ["Ca", 0.9518, 0.1636, 0.8181], ["O", 0.8662, 0.3194, 0.8012], ["O", 0.8307, 0.1833, 0.9653], ["Ti", 0.8155, 0.8134, 0.6485], ["Ca", 0.0699, 0.656, 0.9242], ["O", 0.8117, 0.1535, 0.6335], ["Ca", 0.9562, 0.5926, 0.6631], ["Ti", 0.9437, 0.8949, 0.768], ["O", 0.6814, 0.8773, 0.9608], ["Ca", 0.3779, 0.0693, 0.9305], ["Ca", 0.6555, 0.6219, 0.769], ["O", 0.1864, 0.3293, 0.9605], ["O", 0.8413, 0.3846, 0.746], ["O", 0.4599, 0.3375, 0.9143], ["Ca", 0.6764, 0.5036, 0.9334], ["Ti", 0.6385, 0.4991, 0.8297], ["Ti", 0.8091, 0.0654, 0.9345], ["O", 0.6762, 0.5646, 0.7252], ["O", 0.8665, 0.9168, 0.8008], ["O", 0.9247, 0.7314, 0.7708], ["Ca", 0.4136, 0.0563, 0.7645], ["O", 0.3678, 0.841, 0.7495], ["Ca", 0.4048, 0.4432, 0.7175], ["O", 0.4888, 0.9797, 0.9592], ["O", 0.6526, 0.3508, 0.8495], ["O", 0.6085, 0.6475, 0.8135], ["Ti", 0.8569, 0.3545, 0.9443], ["O", 0.3098, 0.1722, 0.6325], ["Ti", 0.2839, 0.4064, 0.8263], ["O", 0.1577, 0.5791, 0.7511], ["Ca", 0.1839, 0.7559, 0.719], ["O", 0.094, 0.6304, 0.8203], ["O", 0.4688, 0.9688, 0.6338], ["O", 0.1675, 0.3333, 0.6332], ["O", 0.8443, 0.1288, 0.7594], ["O", 0.8522, 0.9035, 0.6824], ["O", 0.8298, 0.6571, 0.6325], ["O", 0.8359, 0.676, 0.9603], ["O", 0.3079, 0.9205, 0.6825], ["O", 0.0084, 0.4948, 0.9616], ["O", 0.6948, 0.3375, 0.9614], ["Ti", 0.2335, 0.219, 0.7625], ["Ti", 0.068, 0.9289, 0.8752], ["Ca", 0.5457, 0.9468, 0.8722], ["O", 0.1333, 0.3106, 0.8485], ["Ti", 0.3495, 0.3579, 0.9416], ["O", 0.8807, 0.2407, 0.9147], ["Ti", 0.3143, 0.5851, 0.8882], ["O", 0.9781, 0.9672, 0.6322], ["Ca", 0.626, 0.9165, 0.7475], ["O", 0.133, 0.0226, 0.7602], ["O", 0.6529, 0.9773, 0.914], ["O", 0.479, 0.3519, 0.6796], ["O", 0.3797, 0.6935, 0.9619], ["O", 0.7445, 0.4143, 0.6783], ["O", 0.3266, 0.5637, 0.8003], ["O", 0.1604, 0.8225, 0.6326], ["Ca", 0.4093, 0.231, 0.8715], ["Ti", 0.8031, 0.7306, 0.7084], ["O", 0.2726, 0.4318, 0.9088], ["O", 0.7088, 0.4747, 0.7982], ["Ti", 0.3412, 0.6702, 0.7646], ["O", 0.3149, 0.4775, 0.6758], ["O", 0.184, 0.1876, 0.679], ["O", 0.4321, 0.7476, 0.9063], ["O", 0.169, 0.8846, 0.8512], ["Ca", 0.9692, 0.1464, 0.6617], ["O", 0.5178, 0.8134, 0.7884], ["Ti", 0.1919, 0.7305, 0.8478], ["O", 0.4964, 0.4939, 0.9612], ["Ti", 0.5121, 0.8397, 0.9421], ["O", 0.379, 0.8053, 0.8394], ["O", 0.4323, 0.3762, 0.8328], ["O", 0.676, 0.822, 0.6308], ["Ti", 0.1543, 0.4805, 0.6591], ["O", 0.7763, 0.6545, 0.8499], ["O", 0.6408, 0.8421, 0.8456], ["Ca", 0.0762, 0.2269, 0.895], ["O", 0.4131, 0.2718, 0.7522], ["O", 0.743, 0.156, 0.8472], ["O", 0.168, 0.6216, 0.8819], ["O", 0.6378, 0.3381, 0.6293], ["O", 0.1931, 0.3077, 0.7368], ["Ti", 0.7091, 0.2586, 0.823], ["O", 0.0099, 0.8004, 0.9025], ["Ca", 0.7225, 0.2657, 0.8869], ["Ti", 0.3094, 0.3108, 0.6559], ["O", 0.493, 0.4841, 0.6321], ["O", 0.329, 0.1922, 0.961], ["O", 0.0307, 0.4927, 0.6318], ["O", 0.5965, 0.1513, 0.7944], ["O", 0.4953, 0.1051, 0.89], ["Ca", 0.4951, 0.6604, 0.6568], ["O", 0.3296, 0.6732, 0.6327], ["O", 0.9318, 0.9546, 0.8561], ["O", 0.1891, 0.2674, 0.7966], ["O", 0.686, 0.6496, 0.674], ["O", 0.9467, 0.0378, 0.925], ["Ca", 0.6443, 0.3479, 0.7217], ["O", 0.1694, 0.8509, 0.957], ["O", 0.8435, 0.4578, 0.9157], ["O", 0.0224, 0.3592, 0.6824], ["O", 0.7986, 0.8404, 0.7403], ["O", 0.38, 0.5703, 0.8536], ["O", 0.9664, 0.7386, 0.7004], ["Ca", 0.1602, 0.9899, 0.6636], ["Ti", 0.6318, 0.4574, 0.657], ["Ca", 0.0305, 0.3636, 0.731], ["O", 0.4581, 0.6422, 0.7424], ["Ca", 0.9899, 0.8815, 0.9434], ["O", 0.1902, 0.0942, 0.8909], ["Ti", 0.4797, 0.7238, 0.8217], ["Ca", 0.6487, 0.1757, 0.6541], ["Ti", 0.3032, 0.8227, 0.652], ["Ti", 0.7816, 0.8121, 0.8359], ["Ca", 0.9534, 0.5477, 0.7835]]}, "definitions": "The barrier for holes is the channel's valence edge less the insulator's, and that for electrons is the insulator's conduction edge less the channel's. By our own rule, the glass's valence edge passes over one filled level for every 20 anions, which in oxides usually puts it 0.2 to 0.7 eV under the highest, and with nitrogen can put it further. Its conduction edge passes over up to as many empty levels that are spread over fewer than ten atoms.", "run_times": ["r²SCAN and HSE06 on the channel's crystal (4 atoms): 11 s on 16 vCPUs (Intel Xeon).", "melt, quench and vibrations of the glass with PET-MAD, 6 runs (105 atoms): 1,193 to 3,010 s each on 4 vCPUs (AMD EPYC, Intel Xeon).", "r²SCAN relaxation of the glass in the DFT code, 6 runs (105 atoms): 126 to 550 s each on 16 vCPUs (AMD EPYC, Intel Xeon).", "levels of the glass in the DFT code, once with HSE06 and twice with dielectric-dependent PBE0, 6 runs (105 atoms): 254 to 736 s each on 16 vCPUs (AMD EPYC, Intel Xeon).", "melt and quench of the insulator on the channel with PET-MAD, 10 runs (287 atoms): 1,494 to 7,200 s each on 16 vCPUs (AMD EPYC).", "r²SCAN relaxation of the stack in the DFT code, 10 runs (377 atoms): 520 to 1,186 s each on 16 vCPUs (AMD EPYC, Intel Xeon)."]}